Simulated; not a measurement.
{"formula": "Cs2Mg3H8", "space_group": "C2/m", "property": "effective masses", "method": {"name": "r²SCAN without spin–orbit coupling or phonons, as the bare bands' conductivity masses, averaged over each edge's carriers at 300 K", "program": "The DFT code and BoltzTraP2 26.3.1", "known_error": "In our tests against HSE06 with spin–orbit coupling, r²SCAN's mean masses were 8% off for the electrons of 12 semiconductors and 13% off for the holes of nine, which were mostly too light."}, "notes": ["A carrier's mass is the harmonic mean over directions.", "The distance to the next band is the least at one k-point, among the states within 0.1 eV of the edge.", "Coordinates of k are in the reciprocal axes of the conventional cell.", "The remaining notes are on the crystal's structure and ground state.", "The gap in r²SCAN is typically 20 to 30% too narrow, by our tests."], "structure": {"cell": {"a": 13.828, "b": 6.298, "c": 5.297, "beta": 108.91}, "sites": [["Cs", "4i", 0.2795, 0, 0.8269], ["Mg", "2a", 0, 0, 0], ["Mg", "4h", 0, 0.2574, 0.5], ["H", "4i", 0.0802, 0, 0.4003], ["H", "4i", 0.4077, 0, 0.4991], ["H", "8j", 0.0743, 0.2088, 0.8704]], "relaxed_in": "r²SCAN", "starting_structure": "a calculated one from the Alexandria database"}, "values": {"electron_mass_mₑ": 0.53, "electron_masses_by_direction_mₑ": {"at 12° from [10−1]": 0.44, "at 30° from the normal to the ab plane": 0.57, "along b": 0.61}, "electron_density_of_states_mass_mₑ": 0.53, "effective_density_of_conduction_states_at_300_K_per_cm3": 9.6e+18, "conduction_bottom_at": "Γ", "distance_to_the_next_conduction_band_eV": 0.9, "hole_mass_mₑ": 1.6, "hole_masses_by_direction_mₑ": {"along b": 0.73, "at 8° from c": 2.9, "at 8° from the normal to the bc plane": 7.0}, "hole_density_of_states_mass_mₑ": 3.4, "effective_density_of_valence_states_at_300_K_per_cm3": 1.6e+20, "valence_top_at": "zone-boundary point k = (0.5, 0.5, −0.5)", "distance_to_the_next_valence_band_eV": 0.36}, "ground_state": {"method": "r²SCAN", "program": "dft", "energy_above_hull_meV_per_atom": 34, "magnetic_order": "none"}, "run_times": {"this_property": ["r²SCAN single point with band energies, 5 runs (13 atoms, 48 k-points): from 4 s (bands at 320 k-points) to 9 s (bands at 258 k-points) on 16 vCPUs, summing to 33 s.", "r²SCAN single point with band energies (13 atoms, 48 k-points, bands at 34 k-points): 9 s on 4 vCPUs (Intel Xeon).", "BoltzTraP2, band interpolation and Boltzmann transport (13 atoms, 4 bands, 613 irreducible k-points): 25 s on 4 vCPUs (AMD EPYC).", "Together these used 11 vCPU-minutes."]}}